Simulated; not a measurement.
{"formula": "La3In2Al4", "space_group": "C2/m", "property": "relaxed structure and formation energy", "method": {"name": "r²SCAN", "program": "dft", "known_error": "On alloys and other crystals with few anions or none in our tests, it missed measured formation enthalpies by 0.05 eV per atom and volumes by 1.5% on average. Its competing phases and elements may have used any of our builds. Put on one zero, their energies agreed within 0.13 meV per atom in nine of ten, but about one magnetic run in fifty ended in another state."}, "notes": ["The hull is built from a list of measured and predicted phases of these elements, in the same method. Most of those were relaxed by a learned potential and then loosely by DFT, which in a few left the potential's cell as it was.", "The states at the Fermi level are averaged over about 0.1 eV.", "A label such as La1 counts that element's sites, in the structure's order.", "The formation energy is relative to double hcp La, tetragonal In and fcc Al.", "Our list of phases has no other structure of this formula, so none was compared."], "structure": {"cell": {"a": 11.986, "b": 4.548, "c": 9.081, "beta": 101.39}, "sites": [["La", "2a", 0, 0, 0], ["La", "4i", 0.3345, 0, 0.3311], ["In", "4i", 0.3869, 0, 0.7222], ["Al", "4i", 0.0531, 0, 0.3919], ["Al", "4i", 0.2738, 0, 0.9478]], "relaxed_in": "r²SCAN", "before_relaxation": {"source": "a calculated one from the Alexandria database", "space_group": "C2/m", "cell": {"a": 11.389, "b": 4.752, "c": 9.116, "beta": 111.17}, "sites": [["La", "2a", 0, 0, 0], ["La", "4i", 0.3368, 0, 0.3305], ["In", "4i", 0.381, 0, 0.7178], ["Al", "4i", 0.0514, 0, 0.3899], ["Al", "4i", 0.267, 0, 0.9419]]}}, "values": {"formation_energy_eV_per_atom": -0.564, "energy_above_hull_meV_per_atom": 20, "cohesive_energy_eV_per_atom": 4.0, "band_gap_eV": 0.0, "states_at_fermi_level_per_eV_per_atom": 0.5, "unenhanced_sommerfeld_coefficient_mJ_per_K2_per_mol_of_atoms": 1.17, "density_g_per_cm3": 5.16, "volume_Å3_per_atom": 26.96, "magnetic_order": "none", "dimensions_of_bonding": 3, "is_polar": false, "nearest_neighbours_Å": {"Al–Al": 2.54, "In–Al": 2.66, "La–Al": 3.41}, "neighbours": {"La1": "8 Al (2 at 3.41, 2 at 3.49 and 4 at 3.50 Å) and 4 In at 3.47 Å", "La2": "8 Al at 3.41 to 3.52 Å and 4 In (2 at 3.46, 1 at 3.47 and 1 at 3.48 Å)", "In": "3 Al (2 at 2.66 and 1 at 2.67 Å) and 6 La (2 at 3.46, 3 at 3.47 and 1 at 3.48 Å)", "Al1": "1 Al at 2.54 Å, 2 In at 2.66 Å and 6 La at 3.43 to 3.52 Å", "Al2": "2 Al at 2.57 Å, 1 In at 2.67 Å and 6 La (2 at 3.41, 2 at 3.46 and 2 at 3.50 Å)"}, "lowest_mixture_of_other_formulas": [{"formula": "LaAl2", "space_group": "Fd-3m", "share_of_atoms": 0.667, "formation_energy_eV_per_atom": -0.541, "structure_is_from": "the Materials Project"}, {"formula": "LaIn2", "space_group": "Imma", "share_of_atoms": 0.333, "formation_energy_eV_per_atom": -0.67, "structure_is_from": "the Materials Project"}], "energy_above_that_mixture_meV_per_atom": 20}, "notes_on_the_results": {"notes": ["DFT reaches this structure both by itself and after a learned potential has taken the relaxation's first steps. No distortion of lower symmetry was looked for, except any that an order of spins or orbitals brings, so the crystal may be unstable against one.", "No lower state came from starting with parallel or opposed spins."]}, "run_times": {"relaxation_and_ground_state": ["The learned potential PET-MAD, first guess at the structure, which DFT may not use (9 atoms): 17 s on 4 vCPUs (AMD EPYC).", "r²SCAN single point, 5 runs (9 atoms): from 13 s (162 k-points, light settings) to 18 s (50 k-points, spin-polarised) on 4 vCPUs (AMD EPYC), summing to 76 s.", "r²SCAN single point, 9 runs: from 7 s (9 atoms, 162 k-points, spin-polarised, light settings) to 19 s (18 atoms, 96 k-points, spin-polarised, light settings) on 16 vCPUs (AMD EPYC), summing to 1.7 min.", "r²SCAN relaxation, 2 runs (9 atoms): 11 s (72 k-points, 9 steps) and 12 s (192 k-points, 6 steps) on 16 vCPUs (AMD EPYC).", "r²SCAN relaxation (9 atoms, 60 k-points, 2 steps): 11 s on 4 vCPUs (AMD EPYC).", "r²SCAN single point with band energies (9 atoms, 200 k-points, bands at 241 k-points): 7 s on 16 vCPUs (AMD EPYC).", "Together these used 42 vCPU-minutes."]}}